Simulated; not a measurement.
{"formula": "Ag2CdCl5", "space_group": "Cmcm", "property": "relaxed structure and formation energy", "method": {"name": "r²SCAN+rVV10", "program": "dft"}, "notes": ["The hull is built from a list of measured and predicted phases of these elements, in the same method. Most of those were relaxed by a learned potential and then loosely by DFT, which in a few left the potential's cell as it was.", "In our tests the cohesive energies of 22 transition metals missed by 0.4 eV per atom on average, and a compound carries its elements' errors in proportion.", "The states at the Fermi level are averaged over about 0.1 eV.", "A label such as Cl1 counts that element's sites, in the structure's order.", "The formation energy is relative to fcc Ag, hcp Cd and Cl₂ molecules.", "Our list of phases has no other structure of this formula, so none was compared."], "caution": "Some of these results are doubtful; see the notes after them.", "values": {"formation_energy_eV_per_atom": -0.877, "energy_above_hull_meV_per_atom": 58, "cohesive_energy_eV_per_atom": 2.66, "band_gap_eV": 0.0, "states_at_fermi_level_per_eV_per_atom": 0.26, "unenhanced_sommerfeld_coefficient_mJ_per_K2_per_mol_of_atoms": 0.61, "density_g_per_cm3": 4.07, "volume_Å3_per_atom": 25.79, "magnetic_order": "none", "dimensions_of_bonding": 3, "is_polar": false, "nearest_neighbours_Å": {"Ag–Cl": 2.48, "Cd–Cl": 2.54}, "neighbours": {"Ag": "6 Cl at 2.48 to 3.04 Å [AgCl₆ octahedron, uneven bonds, angles 79 to 105°]", "Cd": "6 Cl (2 at 2.54, 2 at 2.68 and 2 at 2.70 Å)", "Cl1": "2 Ag at 2.53 Å and 2 Cd at 2.70 Å", "Cl2": "2 Ag at 2.48 and 2.86 Å and 1 Cd at 2.54 Å", "Cl3": "3 Ag (2 at 2.57 and 1 at 3.04 Å) and 1 Cd at 2.68 Å"}, "shortest_distances_of_other_pairs_Å": {"Ag–Cd": 3.89, "Ag–Ag": 3.98}, "lowest_mixture_of_other_formulas": [{"formula": "CdCl2", "space_group": "R-3m", "share_of_atoms": 0.375, "formation_energy_eV_per_atom": -1.429, "structure_is_from": "the Materials Project"}, {"formula": "Ag3Cl5", "space_group": "C2/m", "share_of_atoms": 0.333, "formation_energy_eV_per_atom": -0.621, "structure_is_by_analogy": true}, {"formula": "Ag3Cl4", "space_group": "P-1", "share_of_atoms": 0.292, "formation_energy_eV_per_atom": -0.66, "structure_is_by_analogy": true}], "energy_above_that_mixture_meV_per_atom": 58}, "structure": {"cell": {"a": 5.124, "b": 12.767, "c": 12.618}, "sites": [["Ag", "8f", 0, 0.1474, 0.0616], ["Cd", "4c", 0, 0.7803, 0.25], ["Cl", "4c", 0, 0.2146, 0.25], ["Cl", "8f", 0, 0.0691, 0.6183], ["Cl", "8f", 0, 0.342, 0.5774]], "relaxed_in": "r²SCAN+rVV10", "before_relaxation": {"source": "a calculated one from the Alexandria database", "space_group": "Cmcm", "cell": {"a": 5.187, "b": 13.479, "c": 12.746}, "sites": [["Ag", "8f", 0, 0.144, 0.0647], ["Cd", "4c", 0, 0.785, 0.25], ["Cl", "4c", 0, 0.2133, 0.25], ["Cl", "8f", 0, 0.0726, 0.6157], ["Cl", "8f", 0, 0.3374, 0.5812]]}}, "notes_on_the_results": {"notes": ["DFT reaches this structure both by itself and after a learned potential has taken the relaxation's first steps. No distortion of lower symmetry was looked for, except any that an order of spins or orbitals brings, so the crystal may be unstable against one.", "Through its 6 Cl, Ag shares edges with 3 Ag and 3 Cd, and corners with 3 Ag (Ag–Cl–Ag 140 to 169°) and 1 Cd. Through its 6 Cl, Cd shares edges with 6 Ag, and corners with 2 Ag and 2 Cd (Cd–Cl–Cd 144°).", "No lower state came from starting with parallel or opposed spins.", "Its electrons could fill whole bands, but these overlap the next by at least 1.18 eV.", "By the formula's charges, there are holes on its Ag or its anions, which r²SCAN+rVV10 may spread too far. So the real crystal may have moments or a gap, as most other salts with such holes do in our calculations."], "on_the_method": {"known_error": "On compounds with a large volume per atom in our tests, it missed measured formation enthalpies by 0.06 eV per atom and volumes by 1.7% on average. Its competing phases and elements may have used any of our builds. Put on one zero, their energies agreed within 0.13 meV per atom in nine of ten, but about one magnetic run in fifty ended in another state."}}, "run_times": {"relaxation_and_ground_state": ["The learned potential PET-MAD, first guess at the structure, which DFT may not use (16 atoms): 12 s on 4 vCPUs (AMD EPYC).", "r²SCAN+rVV10 single point, 3 runs (16 atoms): from 16 s (48 k-points, light settings) to 30 s (24 k-points, spin-polarised) on 4 vCPUs (Intel Xeon), summing to 76 s.", "r²SCAN+rVV10 single point, 10 runs: from 6 s (16 atoms, 48 k-points, spin-polarised, light settings) to 27 s (32 atoms, 54 k-points, spin-polarised, light settings) on 16 vCPUs, summing to 2.5 min.", "r²SCAN+rVV10 relaxation, 2 runs (16 atoms): 13 s (80 k-points, 6 steps) and 14 s (48 k-points, 5 steps) on 16 vCPUs (Intel Xeon).", "r²SCAN+rVV10 single point with band energies (16 atoms, 108 k-points, bands at 124 k-points): 24 s on 16 vCPUs (Intel Xeon).", "Together these used 60 vCPU-minutes."]}}